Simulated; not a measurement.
{"property": "binding of a point defect to a dislocation", "host": "Si", "host_structure": "diamond-cubic", "dislocation": "90° Shockley partial", "burgers_vector": "1/6⟨112⟩, 2.22 Å long", "line": "⟨110⟩", "glide_plane": "{111}", "form": "glide set, with the single-period reconstruction, which in r²SCAN lies 0.06 eV/Å above the lowest form found", "defect": "Ge in place of Si", "series": ["Substitutes for Si, and its vacancy, at the 90° Shockley partial (single period) in Si, by defect", "Ge in place of Si at the dislocations of Si, by dislocation", "Substitutional Ge at the 90° Shockley partial (single period) in diamond-cubic elements, by host"], "definition": "The defect's energy in the perfect crystal less that at its best place found at the core, each over the same cell without it, so that a positive value means attraction. The defect is defined by the atoms added and removed, and may take any shape. The main value has the Fermi level at the middle of each method's own gap, and on each side the charge that HSE06 makes stable there, among those found. The cores' own bands keep their filling.", "cell": "A periodic cell of 576 atoms, 15.4 Å long along the line, has two straight dislocations of opposite sign, joined by a ribbon of intrinsic stacking fault. Each lies 19 Å from the nearest other, and the cell was strained to cancel its mean stress, except along the line. One dislocation takes the defect.", "method": "Plane-wave PAW DFT in our DFT code, at 0 K, with no vibrations or spin–orbit coupling. Every run has a cutoff of 330 eV (the middle of its fade, and below the program's default for many elements) and Gaussian smearing of 0.01 eV. r²SCAN relaxed the structures, at its own lattice. The values in HSE06 and a dielectric-dependent r²SCAN hybrid (8.5% exact exchange, which is 1/ε∞ in r²SCAN) are single points on those. Each supercell's energy follows our DFT code's search for lower electronic states, magnetic ones included. The reference is a perfect supercell of 576 atoms with the same length along the line. Forces are under 0.02 eV/Å, at the k-point (¼, ¼, ¼). Charged cells have Kumagai and Oba's correction, with r²SCAN's static permittivity (a mean of 11.7), and the two cells are aligned by the potential at the atoms farthest from the cores. A charge counts only where our own test finds its carriers bound to the defect, and not spread through the cell or along a core. A carrier that only a hybrid's own relaxation would trap is missed.", "search": "At the core the learned potential PET-MAD made 64 relaxations, from unlike sites and from random leaps. At each charge of the main search another learned potential relaxed 44 starts. DFT relaxed 12 structures: the lowest of those and some sites picked for their strain or bonding, and at other charges its own lowest and some with a bond opened. The perfect crystal was searched likewise, with 3 in DFT.", "known_errors": "This kind of calculation missed its small check against measurements. In Si, r²SCAN binds neutral O 44% and neutral B 90% more strongly than measured, and neutral Au 53% more weakly, though measurements average over sites. A weaker check of sites, mostly against images of nitride alloys, passed with 9 of 10: in eight cases in GaN, AlN and diamond (four from one experiment) r²SCAN puts the solute on the observed side of the core, as its size alone would, and in GaN it picks the dislocation that gathers more Al, but not the one that gathers more Mg. Binding energies in other hosts, and the charge levels, are unchecked. In 15 repeats, a cell with 1.8 times the atoms changed r²SCAN's binding by 0.025 eV (3%) on average, and by up to 0.08 eV (20%) for a charged dopant in GaAs. In 5, a longer line changed it by 0.016 eV (1%) on average. In 29 random cases, two searches from different seeds, one twice as wide and neither with exchanges of atoms, gave main values within 0.05 eV in 25. For a vacancy and an interstitial in SiC they differed by 0.6 and 0.7 eV (19 and 66%). In 6 cases the energy at some charge differed by over 0.1 eV, so the other charges and the levels are less sure. On 67 bindings in 14 semiconductors, r²SCAN in VASP differed by 0.024 eV (2%) on average, and at most by 0.18 eV (43%), for Cu in InP. That leaves out five in which VASP ended in another spin state, and those in which it gave no value. In 58 tests of r²SCAN, PBEsol and RPBE on small cells, these settings gave forces within 0.5% of those at 600 eV with the default cores.", "charge": {"at_the_core": 0, "in_the_perfect_crystal": 0}, "binding_energy_eV": {"r²SCAN": 0.09, "HSE06": 0.1, "dielectric-dependent r²SCAN hybrid": 0.09}, "agreement": "All find attraction. They span 0.01 eV, or 11% of their mean size.", "by_charge": {"+2": {"r²SCAN at the core": "leaves holes in a band", "r²SCAN in the perfect crystal": "leaves holes in a band"}, "0": {"r²SCAN at the core": "4 Si at 2.41–2.48 Å, 0.0 μB", "r²SCAN in the perfect crystal": "4 Si at 2.39 Å, 0.0 μB", "binding_eV": {"r²SCAN": 0.09, "HSE06": 0.1}}, "−2": {"r²SCAN at the core": "leaves electrons in a band", "r²SCAN in the perfect crystal": "leaves electrons in a band"}}, "charge_levels": {"about": "Transitions between the charges that count, in eV above the perfect crystal's valence edge, so with no shallow, hydrogen-like ones. HSE06 has only the charges that r²SCAN makes stable in or near its gap, at the core or in the crystal. The core's are given only within the window in which the clean core stays neutral, as judged by the clean array's bands and by opening a bond to trap two carriers.", "r²SCAN": {"crystal's_gap": 0.77, "in_the_perfect_crystal": "none found", "window": [0.08, 0.59], "at_the_core": "none found", "binding_eV_with_the_Fermi_level_at_the_window's_ends": [0.09, 0.09]}, "HSE06": {"crystal's_gap": 1.15, "in_the_perfect_crystal": "none found", "window": [0.1, 0.98], "at_the_core": "none found", "binding_eV_with_the_Fermi_level_at_the_window's_ends": [0.1, 0.1]}}, "by_place": {"about": "r²SCAN's binding at each unlike place that it relaxed, with the charge 0 there and in the perfect crystal.", "columns": ["x from the core's middle (Å)", "y", "the clean site's volume (% over the crystal's)", "nearest atoms", "binding (eV)"], "rows": [[0.6, 3.4, 6.3, "4 Si at 2.41–2.48 Å", 0.09], [-1.7, 2.7, 5.6, "4 Si at 2.41–2.48 Å", 0.06], [-2.8, 3.6, 2.9, "4 Si at 2.41–2.45 Å", 0.05], [-2.0, 0.4, 1.1, "4 Si at 2.35–2.46 Å", 0.03], [-8.3, 9.9, 0.0, "4 Si at 2.39–2.40 Å", 0.0, "between the dislocations"], [-0.4, -3.7, -6.1, "4 Si at 2.34–2.38 Å", -0.07]]}, "structures_in_r²SCAN": {"about": "Of the main states. Atoms are given in Å from the guest, with z along the line, and at the core y normal to {111}. The crystal's nearest neighbours are 2.36 Å apart. A Löwdin charge depends on its basis, and suits only a comparison of the two places.", "clean_core": {"period_ang": 3.85, "in_7.70_ang_of_line": {"rings_of_3_4_5_or_7_atoms": {"5": 2, "7": 6}, "atoms_without_their_four_usual_neighbours": {}}, "shortest_and_longest_bonds_ang": {"Si–Si": [2.31, 2.45]}, "least_and_greatest_bond_angle_deg": [97, 134]}, "at_the_core": {"ang_from_the_core's_middle": 3.5, "side": "away from the extra half-plane (stretched)", "clean_site's_Voronoi_volume_percent_over_the_crystal's": 6.3, "clean_site's_neighbours": {"Si": 4}, "electron's_potential_energy_at_the_clean_site_over_the_far_atoms'_eV": -0.33, "nearest_atoms": "4 Si at 2.41–2.48 Å", "ang_off_its_site": 0.01, "host_atoms_that_moved_over_0.3_bonds": 0, "Lowdin_charge_e": -0.07, "moment_added_to_the_cell_muB": 0.0, "atoms": ["Ge 0.00 0.00 0.00", "Si 1.25 -0.73 -1.92", "Si -0.01 2.46 -0.02", "Si 1.26 -0.73 1.99", "Si -2.36 -0.73 -0.19", "Si 1.62 -3.06 -1.53", "Si 0.01 0.00 3.85", "Si 0.01 0.00 -3.86", "Si -3.46 0.10 1.75", "Si -1.13 3.26 1.89", "Si 3.46 0.14 -1.90", "Si -1.13 3.26 -1.97", "Si 2.23 3.29 -0.02", "Si 3.47 0.14 1.96", "Si -3.46 0.10 -2.11", "Si 0.61 -3.98 0.46", "Si -2.68 -3.07 -0.51", "Si 1.62 -3.07 2.33"]}, "in_the_perfect_crystal": {"nearest_atoms": "4 Si at 2.39 Å", "ang_off_its_site": 0.0, "host_atoms_that_moved_over_0.3_bonds": 0, "Lowdin_charge_e": -0.08, "moment_added_to_the_cell_muB": 0.0, "relaxation_volume_from_the_cell's_pressure_ang3": 2.2, "atoms": ["Ge 0.00 0.00 0.00", "Si 1.13 -0.80 1.95", "Si 1.13 -0.80 -1.95", "Si 0.00 2.39 0.00", "Si -2.26 -0.80 0.00", "Si 0.00 0.00 3.86", "Si 0.00 0.00 -3.86", "Si -3.34 0.00 -1.93", "Si -3.34 0.00 1.93", "Si 1.11 -3.15 1.93", "Si 1.11 -3.15 -1.93", "Si 3.34 0.00 1.93", "Si 3.34 0.00 -1.93", "Si 2.23 3.15 0.00", "Si -1.11 3.15 -1.93", "Si -2.23 -3.15 0.00", "Si -1.11 3.15 1.93"]}}, "run_times": ["r²SCAN relaxation of the host alone in the dipole's cell, with a search for lower electronic states, in our DFT code (576 atoms): 340 s on 32 vCPUs (AMD EPYC).", "a search of a defect's sites and shapes, with the learned potential PET-MAD, 2 runs (576 atoms): 204 to 240 s each on 16 vCPUs (AMD EPYC).", "r²SCAN relaxation of the defect in the dipole's cell, with a search for lower electronic states, in our DFT code, 12 runs (576 atoms): 26 to 100 s each on one H100.", "relaxations with a learned potential, and not DFT, 6 runs (576 atoms): 3 to 9 s each on one shared H100.", "HSE06 single point of the defect in the dipole's cell, with a search for lower electronic states, in our DFT code (576 atoms): 47 s on one H100.", "HSE06 single point of the host alone in the dipole's cell, with a search for lower electronic states, in our DFT code (576 atoms): 47 s on one H200.", "r²SCAN relaxation of carriers that the clean core traps, in the dipole's cell, with a search for lower electronic states, in our DFT code, 2 runs (576 atoms): 328 to 1,663 s each on 32 vCPUs (AMD EPYC).", "dielectric-dependent r²SCAN hybrid single point of the defect in the dipole's cell, with a search for lower electronic states, in our DFT code (576 atoms): 62 s on one H100.", "dielectric-dependent r²SCAN hybrid single point of the host alone in the dipole's cell, with a search for lower electronic states, in our DFT code (576 atoms): 59 s on one H200.", "r²SCAN relaxation of the host alone in the perfect supercell, with a search for lower electronic states, in our DFT code (576 atoms): 321 s on 32 vCPUs (AMD EPYC).", "r²SCAN relaxation of the defect in the perfect supercell, with a search for lower electronic states, in our DFT code, 3 runs (576 atoms): 422 to 537 s each on 32 vCPUs (AMD EPYC).", "HSE06 single point of the defect in the perfect supercell, with a search for lower electronic states, in our DFT code (576 atoms): 42 s on one H200.", "HSE06 single point of the host alone in the perfect supercell, with a search for lower electronic states, in our DFT code (576 atoms): 47 s on one H100.", "dielectric-dependent r²SCAN hybrid single point of the defect in the perfect supercell, with a search for lower electronic states, in our DFT code (576 atoms): 61 s on one H200.", "dielectric-dependent r²SCAN hybrid single point of the host alone in the perfect supercell, with a search for lower electronic states, in our DFT code (576 atoms): 56 s on one H200."]}